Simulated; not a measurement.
{"material": "amorphous SiO₂/largely crystalline HfO₂ with an oxide layer of 50% Ce and 50% Zr", "family": "dipole layers between amorphous silica and largely crystalline hafnia", "design": {"dopant": "Ce", "codopant": "Zr", "share": 50}, "added_cations_1e14_per_cm2": {"Ce": 3.63, "Zr": 3.63}, "method": "Learned potentials made this structure. NEP89 quenched the two films, and PET-MAD relaxed them, and then, with every mass set to 25 u, melted the middle of the stack at 5000 K, held it at 3200 K for 4.5 ps, cooled it to 1400 K in 9 ps and then to 100 K, and relaxed it. r²SCAN at 500 eV (PAW, Γ point, dipole correction) then relaxed it for up to 12 steps, towards 0.12 eV/Å. Atoms tagged 0 stayed where the potentials put them, and those tagged 2 moved as one body. The undoped stacks' and crystalline oxides' values were calculated beforehand in the DFT code, with the same PAW files. A threshold shift is the vacuum step of a blank, which is the same stack with a layer of HfO₂, less this stack's.", "check_against_measurements": "This method missed its check: for six elements, differences between mean shifts were 0.32 V off, where 0.25 was allowed and predicting no change gives 0.44. That supports a large change's direction, and not its size. The other quantities are unchecked. No measured shift was compared for Ce. No measured shift was compared for Zr.", "limits": "There is no silicon channel, gate metal or fixed charge, and the layer was put at the interface by hand. The potentials have no explicit long-range electrostatics. PET-MAD's energies favour large dipoles more than r²SCAN's do, so it probably exaggerates differences between layers. The slab's free faces can set its gap. The melt's height is fixed by an assumed volume for each oxide, which the added thickness mostly repeats.", "note": "This is one small glass. Its step scatters from glass to glass by 0.6 to 1.2 V, depending on the layer, so only the mean of many is a prediction. A state's shares are as the DFT code divides it among the atoms, and another division would give other shares.", "zero_of_the_shifts": "The blank only adds HfO₂ to HfO₂, which should shift nothing, yet its vacuum step lies 0.26 ± 0.05 V from that of the stack with no layer, for an unknown cause. So the zero of these shifts is unsure by about that much, and those from the blank were mostly more negative than the measured ones.", "threshold_shift_of_all_cells_V": {"mean": -0.404, "standard_error": 0.06, "cells": 124, "mean_from_the_stack_with_no_layer": -0.144}, "r2SCAN": {"vacuum_step_hafnia_less_silica_eV": -1.859, "slab_gap_eV": 1.546, "highest_filled_state_shares": {"Si": 0.03, "O": 0.95, "Hf": 0.0, "Ce": 0.01, "Zr": 0.01}, "lowest_empty_state_shares": {"Si": 0.0, "O": 0.05, "Hf": 0.0, "Ce": 0.94, "Zr": 0.0}, "threshold_shift_V": 0.075, "largest_force_left_eV_per_angstrom": 0.065, "dopants": {"Ce": {"effective_coordination_number": 4.63, "oxygen_bond_angstrom": 2.203, "share_of_its_oxygens_on_Si": 0.55, "share_of_its_oxygens_on_Hf": 0.55}, "Zr": {"effective_coordination_number": 4.83, "oxygen_bond_angstrom": 2.045, "share_of_its_oxygens_on_Si": 0.37, "share_of_its_oxygens_on_Hf": 0.68}}, "Si_O_Si_bridges": 38, "oxygens_on_one_Si": 20, "O_O_bonds": 0}, "structure_from_the_learned_potentials": {"cell_angstrom": [10.5, 10.5, 29.0], "elements": "Si Si Si O O Si O Si O O O O O Si O Si O Si O O O Si O O Si O O O O O Si Si Si O Si Si O Si O O O O Si O Si O O O O O Si Si O O O Si Si O O O Si O O Si O O O O O O O O O O Hf O Hf Hf Hf O O Hf O O O O O O Hf Hf O Hf Hf O O Hf Hf O O Hf Hf Hf O O O Hf O Hf O Hf Hf O O O O O Hf O O Hf O O O O O O O O O O Hf O O O O O Hf O O Hf O O O Hf O O Ce Ce O O O O O O O Zr O O O O O Zr O Zr Ce O Zr Ce", "tags": "011111111000010101011101111100100011001111100111110000000001000010010111211122221121122112212122121221212111221211121122111121211211222121222221111111111111111111111111", "positions_angstrom": [[6.223, 4.49, 6.389], [4.484, 5.233, 11.221], [7.601, 3.249, 8.852], [5.164, 5.391, 12.72], [8.447, 9.462, 12.514], [1.366, 5.564, 10.754], [1.042, 4.689, 9.409], [2.976, 8.455, 14.829], [2.938, 5.709, 11.136], [4.187, 0.811, 5.738], [7.568, 8.087, 5.84], [6.368, 3.982, 7.917], [7.666, 4.291, 5.641], [6.482, 5.919, 13.538], [9.73, 7.758, 7.321], [7.487, 2.094, 11.39], [4.166, 2.169, 7.932], [6.749, 1.607, 16.677], [9.373, 4.705, 7.575], [7.686, 8.329, 19.591], [6.541, 2.083, 12.688], [10.067, 9.763, 12.811], [4.89, 8.663, 6.193], [10.26, 9.35, 14.371], [8.097, 7.908, 12.125], [5.395, 6.114, 10.18], [7.686, 7.439, 10.626], [7.563, 0.674, 10.53], [3.679, 10.112, 8.032], [10.27, 10.38, 7.049], [7.63, 0.396, 8.919], [9.988, 9.17, 8.062], [6.169, 7.696, 6.649], [6.127, 0.39, 8.214], [6.228, 7.516, 9.855], [3.451, 2.273, 11.164], [9.416, 6.224, 5.292], [9.2, 7.764, 5.786], [9.101, 3.622, 9.537], [1.865, 2.496, 11.082], [6.343, 5.956, 15.134], [2.741, 9.048, 10.603], [1.246, 8.622, 10.282], [8.571, 9.499, 8.74], [10.389, 3.931, 8.588], [5.529, 8.786, 10.543], [8.101, 1.802, 8.202], [6.814, 3.073, 10.26], [0.269, 9.257, 11.425], [5.498, 10.247, 13.695], [9.216, 4.729, 5.945], [3.746, 9.859, 6.412], [6.428, 7.874, 8.272], [5.076, 3.48, 5.783], [2.205, 9.547, 5.871], [0.645, 10.102, 5.715], [0.906, 2.618, 6.046], [0.977, 9.071, 8.683], [0.717, 1.18, 5.244], [4.326, 3.624, 11.004], [3.995, 2.358, 6.312], [5.842, 6.102, 6.351], [2.51, 2.918, 5.92], [4.596, 0.791, 8.695], [4.203, 1.095, 10.228], [0.59, 2.769, 7.666], [10.373, 3.712, 5.369], [0.889, 7.044, 10.377], [10.183, 8.895, 5.02], [5.977, 9.518, 17.561], [8.96, 2.581, 11.86], [6.807, 7.502, 13.111], [9.743, 4.543, 22.157], [3.162, 10.262, 18.068], [9.745, 10.095, 16.164], [10.351, 3.021, 18.578], [0.994, 0.408, 22.45], [6.243, 8.316, 23.547], [2.739, 3.07, 23.55], [6.243, 9.79, 22.158], [5.426, 0.941, 15.994], [9.661, 1.533, 19.744], [6.242, 1.818, 21.965], [10.398, 3.481, 14.314], [4.772, 0.489, 20.319], [4.491, 1.773, 23.922], [0.992, 1.778, 23.923], [4.27, 5.9, 20.267], [6.336, 2.701, 19.978], [9.742, 3.072, 23.55], [2.744, 9.793, 22.164], [9.482, 4.819, 19.324], [6.239, 3.068, 23.549], [8.645, 4.496, 17.411], [0.993, 7.026, 23.923], [9.746, 8.32, 23.552], [6.183, 6.618, 19.734], [2.743, 1.82, 21.964], [5.775, 6.732, 17.776], [4.492, 0.406, 22.449], [4.49, 5.654, 22.443], [9.729, 8.516, 19.05], [6.246, 7.066, 21.96], [3.156, 2.293, 15.113], [7.988, 1.773, 23.921], [4.238, 8.499, 17.716], [6.572, 1.575, 18.311], [2.253, 7.084, 19.992], [7.993, 7.023, 23.916], [0.992, 5.659, 22.447], [6.548, 4.965, 16.864], [0.988, 4.22, 23.976], [2.429, 9.899, 15.323], [0.24, 8.656, 17.192], [2.705, 7.016, 18.026], [4.491, 4.214, 23.971], [2.418, 1.05, 16.409], [1.988, 7.261, 15.256], [9.748, 1.822, 21.966], [2.743, 8.318, 23.55], [1.03, 0.877, 20.287], [7.991, 5.77, 20.316], [2.619, 2.347, 18.024], [7.844, 0.616, 20.384], [7.991, 4.216, 23.972], [8.309, 3.18, 20.058], [9.745, 9.793, 22.163], [6.138, 4.475, 18.927], [4.911, 8.378, 19.665], [6.242, 4.54, 22.158], [0.793, 6.713, 16.692], [9.99, 5.782, 15.478], [4.494, 7.021, 23.916], [2.741, 7.07, 21.963], [9.753, 7.072, 21.964], [0.426, 1.462, 16.292], [7.991, 5.655, 22.445], [1.043, 5.548, 20.239], [2.739, 4.542, 22.161], [7.992, 0.404, 22.45], [4.495, 9.463, 23.974], [7.991, 9.465, 23.975], [0.995, 9.468, 23.98], [10.315, 3.595, 16.454], [4.593, 4.372, 16.698], [4.386, 8.279, 15.7], [6.535, 9.258, 15.236], [4.238, 9.684, 11.937], [8.013, 0.763, 16.09], [9.948, 6.612, 18.395], [7.777, 5.004, 13.216], [4.247, 2.966, 19.893], [0.108, 0.778, 12.896], [3.29, 8.355, 13.271], [6.795, 3.086, 16.016], [9.682, 5.4, 13.55], [8.24, 8.671, 16.088], [0.939, 8.506, 20.034], [9.409, 7.122, 12.626], [9.477, 10.472, 18.421], [3.698, 1.48, 12.564], [2.977, 1.266, 19.662], [0.547, 4.872, 12.014], [6.401, 9.907, 19.458], [3.567, 4.44, 18.365], [1.286, 4.727, 17.079], [0.303, 2.617, 12.443], [5.037, 2.169, 14.179]]}, "structure_after_r2SCAN": {"cell_angstrom": [10.5, 10.5, 29.0], "elements": "Si Si Si O O Si O Si O O O O O Si O Si O Si O O O Si O O Si O O O O O Si Si Si O Si Si O Si O O O O Si O Si O O O O O Si Si O O O Si Si O O O Si O O Si O O O O O O O O O O Hf O Hf Hf Hf O O Hf O O O O O O Hf Hf O Hf Hf O O Hf Hf O O Hf Hf Hf O O O Hf O Hf O Hf Hf O O O O O Hf O O Hf O O O O O O O O O O Hf O O O O O Hf O O Hf O O O Hf O O Ce Ce O O O O O O O Zr O O O O O Zr O Zr Ce O Zr Ce", "tags": "011111111000010101011101111100100011001111100111110000000001000010010111211122221121122112212122121221212111221211121122111121211211222121222221111111111111111111111111", "positions_angstrom": [[6.223, 4.49, 6.389], [4.493, 5.127, 11.102], [7.6, 3.249, 8.868], [5.198, 5.124, 12.588], [8.381, 9.203, 12.672], [1.413, 5.489, 10.729], [1.088, 4.642, 9.378], [3.249, 7.846, 14.631], [2.972, 5.664, 11.11], [4.187, 0.811, 5.738], [7.568, 8.087, 5.84], [6.368, 3.982, 7.917], [7.666, 4.291, 5.641], [6.551, 5.529, 13.389], [9.73, 7.758, 7.321], [7.504, 2.024, 11.386], [4.166, 2.169, 7.932], [6.962, 1.025, 16.59], [9.373, 4.705, 7.575], [7.916, 7.605, 19.404], [6.598, 2.017, 12.711], [10.033, 9.53, 12.769], [4.89, 8.663, 6.193], [10.481, 8.946, 14.207], [8.098, 7.669, 12.126], [5.393, 6.045, 10.096], [7.638, 7.377, 10.61], [7.531, 0.599, 10.545], [3.679, 10.112, 8.032], [10.27, 10.38, 7.049], [7.621, 0.379, 8.924], [9.988, 9.17, 8.062], [6.169, 7.696, 6.649], [6.127, 0.39, 8.214], [6.189, 7.474, 9.833], [3.478, 2.201, 11.114], [9.416, 6.224, 5.292], [9.2, 7.764, 5.786], [9.097, 3.655, 9.545], [1.877, 2.277, 10.999], [6.455, 5.268, 14.967], [2.56, 9.126, 10.752], [1.16, 8.566, 10.257], [8.571, 9.499, 8.74], [10.389, 3.931, 8.588], [5.435, 8.7, 10.533], [8.108, 1.797, 8.242], [6.833, 3.038, 10.285], [0.017, 9.136, 11.269], [5.553, 10.101, 13.601], [9.216, 4.729, 5.945], [3.746, 9.859, 6.412], [6.428, 7.874, 8.272], [5.076, 3.48, 5.783], [2.205, 9.547, 5.871], [0.645, 10.102, 5.715], [0.906, 2.618, 6.046], [0.977, 9.071, 8.683], [0.717, 1.18, 5.244], [4.263, 3.557, 10.756], [3.995, 2.358, 6.312], [5.842, 6.102, 6.351], [2.51, 2.918, 5.92], [4.596, 0.791, 8.695], [4.237, 1.004, 10.241], [0.59, 2.769, 7.666], [10.373, 3.712, 5.369], [0.927, 6.971, 10.362], [10.183, 8.895, 5.02], [6.185, 8.876, 17.404], [9.027, 2.426, 11.779], [6.852, 7.156, 13.128], [9.971, 3.76, 21.988], [3.37, 9.542, 17.913], [9.868, 9.431, 16.036], [10.565, 2.329, 18.444], [1.222, -0.375, 22.282], [6.471, 7.533, 23.378], [2.967, 2.287, 23.381], [6.471, 9.007, 21.989], [5.577, 0.456, 15.972], [9.885, 0.826, 19.598], [6.471, 1.035, 21.796], [10.475, 3.173, 14.251], [4.982, -0.28, 20.161], [4.719, 0.99, 23.754], [1.221, 0.995, 23.754], [4.496, 5.151, 20.092], [6.599, 2.049, 19.868], [9.971, 2.289, 23.381], [2.972, 9.01, 21.995], [9.748, 4.137, 19.155], [6.468, 2.285, 23.38], [8.905, 3.888, 17.235], [1.221, 6.243, 23.754], [9.974, 7.538, 23.383], [6.423, 5.915, 19.585], [2.971, 1.037, 21.795], [5.988, 6.059, 17.616], [4.721, -0.377, 22.28], [4.719, 4.872, 22.274], [9.977, 7.822, 18.918], [6.474, 6.283, 21.792], [3.228, 1.738, 15.158], [8.217, 0.99, 23.752], [4.49, 7.776, 17.564], [6.851, 0.929, 18.218], [2.475, 6.341, 19.823], [8.222, 6.24, 23.747], [1.22, 4.876, 22.278], [6.816, 4.37, 16.698], [1.217, 3.437, 23.807], [2.694, 9.308, 15.083], [0.425, 8.015, 17.045], [2.962, 6.307, 17.877], [4.719, 3.431, 23.802], [2.578, 0.35, 16.305], [2.254, 6.667, 15.078], [9.977, 1.039, 21.797], [2.972, 7.536, 23.381], [1.244, 0.122, 20.117], [8.224, 5.041, 20.145], [2.794, 1.653, 17.943], [8.086, -0.124, 20.24], [8.219, 3.433, 23.803], [8.557, 2.48, 19.936], [9.973, 9.01, 21.994], [6.363, 3.79, 18.749], [5.17, 7.66, 19.51], [6.47, 3.757, 21.989], [1.002, 6.095, 16.482], [10.048, 5.67, 15.266], [4.722, 6.238, 23.747], [2.97, 6.287, 21.794], [9.982, 6.289, 21.795], [0.594, 0.79, 16.166], [8.22, 4.872, 22.276], [1.286, 4.779, 20.067], [2.968, 3.759, 21.992], [8.221, -0.378, 22.281], [4.723, 8.68, 23.806], [8.22, 8.682, 23.806], [1.223, 8.685, 23.811], [10.499, 2.838, 16.305], [4.874, 3.643, 16.512], [4.64, 7.68, 15.539], [6.633, 8.887, 15.016], [4.181, 9.604, 11.964], [8.194, 0.173, 15.97], [10.23, 5.944, 18.267], [7.861, 4.729, 12.912], [4.5, 2.229, 19.733], [0.056, 0.545, 12.915], [3.668, 7.848, 13.095], [7.1, 2.489, 15.922], [9.733, 5.158, 13.41], [8.348, 8.119, 15.761], [1.183, 7.775, 19.906], [9.443, 6.888, 12.502], [9.655, 9.781, 18.278], [3.757, 1.547, 12.571], [3.198, 0.508, 19.521], [0.659, 4.698, 11.969], [6.643, 9.205, 19.293], [3.846, 3.672, 18.213], [1.398, 4.077, 16.812], [0.356, 2.355, 12.37], [5.139, 1.907, 14.264]]}, "run_times": ["melt and quench of 2 cells with the learned potential PET-MAD, 64 runs (168 atoms): 3,961 to 6,236 s each on 4 vCPUs (AMD EPYC, Intel Xeon).", "r²SCAN relaxation, 126 runs (168 atoms): 419 to 7,261 s each on 16 vCPUs (AMD EPYC, Intel Xeon).", "HSE06 single point, 4 runs (168 atoms): 572 to 2,660 s each on 16 vCPUs (AMD EPYC, Intel Xeon).", "r²SCAN relaxation, with no result as it passed its time limit: 21,604 s on 16 vCPUs (AMD EPYC)."]}